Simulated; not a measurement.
{"formula": "Ba6PdSe5", "space_group": "C2/m", "property": "lattice thermal conductivity", "of": {"temperature_K": 300}, "method": {"name": "the phonons' Boltzmann equation with three-phonon, four-phonon and isotope scattering, and wave-like tunnelling between branches, on forces from r²SCAN+rVV10", "program": "The DFT code, phono3py 4.13 and FourPhonon 1.3, with our own scripts for the force constants", "known_error": "In our test of r²SCAN near 300 K on 44 crystals that are bonded in three dimensions, it lay typically 13% above single crystals' measured values and 50% above polycrystals', and one in ten was off by a factor of 2."}, "notes": ["The crystal is taken as perfectly ordered, and any mixing of its elements on one kind of site, as in a solid solution, would usually lower the conductivity, and greatly if their masses differ widely.", "The conductivity is a mean over directions, for the perfect lattice as it is at 0 K, whether or not that survives to this temperature.", "The force constants were fitted to the forces in 118 randomly displaced supercells, with Born charges found by perturbation theory with r²SCAN.", "The strongest bonds set the cubic forces' share, which says little of a loosely held atom.", "The carriers' medians are weighted by the heat that each mode carries, and that of the free path needn't be the product of the other two. These medians follow whichever modes still carry the heat, so more scattering can raise them.", "Branches are counted from the lowest at each wavevector.", "The phonons' mesh has 810 wavevectors, and a listed mode's share of the heat is that of all its equivalent wavevectors together. The modes nearest Γ also stand for the longer waves that the mesh misses, so their shares, and those of the lowest frequencies, depend on the mesh.", "Tunnelling between branches is in the conductivity, and is left out of the shares of the heat and of the medians.", "This cell is nearly made up of copies of a smaller one, whose branches it folds together, so tunnelling's share isn't settled. In our test, on structures that a learned potential relaxed and with its forces, practically pure MgO, Si and AlN in cells of 16 to 64 atoms got 11 to 25% less conductivity than in their own cells, and up to 22% of it counted as tunnelling, against under 1%.", "An element's sites are numbered in the order in which the structure lists them.", "Wavevectors q are in the reciprocal axes of the conventional cell. After ≡ comes the shortest equivalent one.", "The remaining notes are on the crystal's structure and ground state.", "The gap in r²SCAN+rVV10 is typically 20 to 30% too narrow, by our tests."], "values": {"conductivity_W_per_m_K": 4.6, "conductivity_by_axis_W_per_m_K": {"a": 4.8, "b": 4.3, "c": 4.7}, "principal_conductivities_W_per_m_K": [4.3, 4.5, 4.9], "isotopically_pure_conductivity_W_per_m_K": 4.7, "conductivity_in_100_nm_grains_W_per_m_K": 3.1, "conductivity_by_axis_within_one_100_nm_grain_W_per_m_K": {"a": 3.2, "b": 2.9, "c": 3.2}, "frequency_below_which_heat_is_carried_in_100_nm_grains_cm-1": {"50%": 52, "90%": 95}, "percent_of_heat_by_the_lowest_three_branches_in_100_nm_grains": 49, "lattice_thermal_diffusivity_mm2_per_s": 4.0, "isochoric_heat_capacity_MJ_per_m3_K": 1.14, "heat_carriers": {"median_free_path_nm": 33, "median_speed_km_per_s": 1.6, "median_lifetime_ps": 19, "percent_of_heat_capacity_that_carries_half_the_heat": 3.7}, "frequency_below_which_heat_is_carried_cm-1": {"50%": 44, "90%": 90}, "percent_of_heat_by_frequency_cm-1": {"0 to 10": 3, "10 to 20": 15, "20 to 30": 12, "30 to 40": 15, "40 to 50": 14, "50 to 60": 14, "60 to 70": 8, "70 to 80": 3, "80 to 90": 6, "90 to 100": 6, "over 100": 5}, "percent_of_heat_by_branch": {"1": 28, "2": 17, "3": 17, "4": 4, "5": 4, "6": 4, "7 to 36": 27}, "modes_that_carry_the_most_heat": [{"branch": 3, "at": "q = (0, 0, 1/9)", "equivalent_wavevectors": 2, "frequency_cm-1": 16, "speed_km_per_s": 3.4, "lifetime_ps": 170, "percent_of_heat": 1.9}, {"branch": 3, "at": "q = (1/9, 0, 0)", "equivalent_wavevectors": 2, "frequency_cm-1": 16, "speed_km_per_s": 3.4, "lifetime_ps": 160, "percent_of_heat": 1.8}, {"branch": 1, "at": "q = (0, 1/5, 1/9)", "equivalent_wavevectors": 4, "frequency_cm-1": 12, "speed_km_per_s": 1.8, "lifetime_ps": 240, "percent_of_heat": 1.3}, {"branch": 1, "at": "q = (0, 1/5, 0)", "equivalent_wavevectors": 2, "frequency_cm-1": 8, "speed_km_per_s": 1.7, "lifetime_ps": 420, "percent_of_heat": 1.3}, {"branch": 1, "at": "q = (1/9, 1/5, 0)", "equivalent_wavevectors": 4, "frequency_cm-1": 12, "speed_km_per_s": 1.8, "lifetime_ps": 220, "percent_of_heat": 1.2}, {"branch": 2, "at": "q = (1/9, 0, −1/9)", "equivalent_wavevectors": 2, "frequency_cm-1": 10, "speed_km_per_s": 1.7, "lifetime_ps": 390, "percent_of_heat": 1.1}, {"branch": 1, "at": "q = (1/9, 0, −1/9)", "equivalent_wavevectors": 2, "frequency_cm-1": 10, "speed_km_per_s": 1.7, "lifetime_ps": 390, "percent_of_heat": 1.1}, {"branch": 3, "at": "q = (0, 1/5, 0)", "equivalent_wavevectors": 2, "frequency_cm-1": 17, "speed_km_per_s": 3.5, "lifetime_ps": 69, "percent_of_heat": 0.9}], "heat_capacity_weighted_anharmonic_linewidth_percent_of_frequency": 0.96, "cubic_forces_at_classical_thermal_displacements_percent_of_harmonic": 21, "four_phonon_percent_of_heat_carrying_phonons_scattering": 12, "tunnelling_percent_of_conductivity": null}, "structure": {"cell": {"a": 8.066, "b": 13.97, "c": 8.066, "beta": 109.47}, "sites": [["Ba", "4i", 0.2478, 0, 0.7514], ["Ba", "8j", 0.2482, 0.1654, 0.2485], ["Pd", "2a", 0, 0, 0], ["Se", "2d", 0, 0.5, 0.5], ["Se", "4g", 0, 0.3335, 0], ["Se", "4h", 0, 0.1678, 0.5]], "relaxed_in": "r²SCAN+rVV10", "starting_structure": "a calculated one from the Alexandria database"}, "ground_state": {"method": "r²SCAN+rVV10", "program": "dft", "energy_above_hull_meV_per_atom": 41, "magnetic_order": "none"}, "notes_on_the_results": {"notes": ["The direction of the lowest principal value lies along b.", "The conductivity would be 18% higher without four-phonon scattering, and unchanged in the relaxation-time approximation.", "Our own correction for the longest sound waves, which phono3py's mesh samples poorly, gives 6% of the conductivity.", "The grains' walls are taken to scatter every phonon. The conductivity in grains includes 0.19 W/(m K) of tunnelling, which was calculated again with the walls' scattering added to the modes' widths. The values by axis within one grain include tunnelling.", "Tunnelling isn't calculated again for the mean values without four-phonon scattering and with one isotope of each element, but is held at 0.19 W/(m K).", "By the fitted force constants, the lowest optical mode at Γ is 64 cm⁻¹, with 63% of its kinetic energy on Pd and 30% on Ba (16% on Ba1 and 14% on Ba2); and the lowest mode of the waves that double the cell, at the zone-boundary point q = (1, 0, 0) ≡ (0, 1, 0), is 39 cm⁻¹, with 60% of its kinetic energy on Ba (42% on Ba1 and 18% on Ba2), 21% on Pd and 19% on Se (10% on Se1). Under 40 cm⁻¹ the fit can be off by tens of cm⁻¹, and can hide a weak instability. A mode can be low because its atoms are heavy, so these shares needn't show which atom is held most loosely.", "A separate calculation of its harmonic spectrum, by frozen waves, found no imaginary mode at its own wavevectors."]}, "run_times": {"this_property": ["Drawing of randomly displaced supercells: 2 s on 4 vCPUs (AMD EPYC).", "r²SCAN+rVV10 single point, 122 runs: from 8 s (36 atoms, 4 k-points) to 53 s (60 atoms, 12 k-points) on 16 vCPUs (AMD EPYC), summing to 37 min.", "r²SCAN DFPT permittivity and Born charges with their ground state (12 atoms, 32 k-points, further k-points of its own for the field's response): 56 s on 16 vCPUs (AMD EPYC).", "phono3py and FourPhonon, phonon Boltzmann transport with three-phonon scattering and randomly sampled four-phonon processes, after a fit of force constants to given forces (12 atoms, 810 three-phonon q-points): 5.7 min on 16 vCPUs (AMD EPYC).", "Together these used 12 vCPU-hours."]}}